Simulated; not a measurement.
{"formula": "Sc4Rh7Sn6", "space_group": "Im-3m", "property": "electric field gradients and quadrupole couplings", "method": {"name": "r²SCAN", "program": "dft", "known_error": "In our tests on 74 crystals, 83 quadrupole couplings of various elements lay typically 10% from the measured ones, and within 25% four times in five, though small ones can be far off."}, "notes": ["The gradients are for atoms at rest. Vzz is the tensor's principal value of largest size. A coupling is the size of eQVzz/h, for the isotope's tabulated quadrupole moment Q (Stone, IAEA, INDC(NDS)-0833, 2021). A site's number counts its element's sites in the structure's order.", "Spin–orbit coupling is left out, which can move the gradients at and beside Sn. In our tests it moved some heavy elements' by next to nothing, and Bi's in Bi₂Se₃ by over half."], "caution": "Some of these results are doubtful; see the notes after them.", "structure": {"cell": {"a": 8.527}, "sites": [["Sc", "8c", 0.25, 0.25, 0.25], ["Rh", "2a", 0, 0, 0], ["Rh", "12d", 0.25, 0, 0.5], ["Sn", "12e", 0.312, 0, 0]], "relaxed_in": "r²SCAN", "starting_structure": "a guess, made by putting other elements into another crystal's structure, and relaxing or resizing it with learned potentials"}, "values": {"sites": {"Sc": {"Vzz_1e21_V_per_m2": 5.69, "asymmetry": 0.0, "Vzz_axis": "along ⟨111⟩", "isotope": "45Sc", "quadrupole_coupling_size_MHz": 30.3, "highest_NQR_line_MHz": 6.49}, "Rh1": {"Vzz_1e21_V_per_m2": 0.0}, "Rh2": {"Vzz_1e21_V_per_m2": 1.94, "asymmetry": 0.0}, "Sn": {"Vzz_1e21_V_per_m2": 0.48, "asymmetry": 0.0}}}, "ground_state": {"method": "r²SCAN", "program": "dft", "energy_above_hull_meV_per_atom": 69, "magnetic_order": "none"}, "notes_on_the_results": {"notes": ["Among the atoms of Sc, Vzz lies along 4 different directions.", "At Rh2 and Sn, a coarser mesh of k-points may change the gradient by up to a quarter, or by 0.04 × 10²¹ V/m² where it is small."]}, "run_times": {"this_property": ["r²SCAN single point with electric field gradients (17 atoms, 9×9×9 k-mesh): 14 s on 16 vCPUs (Intel Xeon).", "r²SCAN single point with electric field gradients (17 atoms, 7×7×7 k-mesh): 12 s on 4 vCPUs (AMD EPYC).", "Together these used 4.5 vCPU-minutes."]}}